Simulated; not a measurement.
{"formula": "NaNbF5", "space_group": "C2/c", "property": "electric field gradients and quadrupole couplings", "method": {"name": "r²SCAN", "program": "dft", "known_error": "In our tests on 74 crystals, none a known magnet or with a U, 83 quadrupole couplings lay typically 10% from the measured ones, but small ones can be far off, and in four salts with nearly degenerate d orbitals Fe's Mössbauer splittings were mostly 1.6 to 3 times too large."}, "notes": ["The gradients are for atoms at rest. Vzz is the tensor's principal value of largest size. A coupling is the size of eQVzz/h, for the isotope's tabulated quadrupole moment Q (Stone, IAEA, INDC(NDS)-0833, 2021). A site's number counts its element's sites in the structure's order.", "The gradients are those of the magnetic state, whose order, uneven filling of the orbitals or slight distortion can give a site a gradient or an asymmetry that the structure's symmetry forbids. Where it makes a site's atoms differ, the largest is given. An NQR line leaves out the hyperfine field of that order, which would split it.", "The remaining notes are on the crystal's structure and ground state.", "r²SCAN can choose the wrong magnetic order, or give one to a crystal that really has none."], "caution": "Some of these results are doubtful; see the notes after them.", "structure": {"cell": {"a": 9.09, "b": 6.68, "c": 7.917, "beta": 114.48}, "sites": [["Na", "4e", 0, 0.4741, 0.25], ["Nb", "4a", 0, 0, 0], ["F", "4e", 0, 0.0877, 0.25], ["F", "8f", 0.0212, 0.2914, 0.9696], ["F", "8f", 0.2286, 0.0396, 0.6236]], "relaxed_in": "r²SCAN", "starting_structure": "a calculated one from the Alexandria database"}, "values": {"sites": {"Na": {"Vzz_1e21_V_per_m2": -0.61, "asymmetry": 0.86, "Vzz_axis": "towards a neighbouring F", "isotope": "23Na", "quadrupole_coupling_size_MHz": 1.53, "highest_NQR_line_MHz": 0.855}, "Nb": {"Vzz_1e21_V_per_m2": -11.2, "asymmetry": 0.42, "isotope": "93Nb", "quadrupole_coupling_size_MHz": 87.0, "highest_NQR_line_MHz": 14.3}, "F1": {"Vzz_1e21_V_per_m2": 8.73, "asymmetry": 0.05}, "F2": {"Vzz_1e21_V_per_m2": 4.86, "asymmetry": 0.25}, "F3": {"Vzz_1e21_V_per_m2": 3.24, "asymmetry": 0.56}}}, "ground_state": {"method": "r²SCAN", "program": "dft", "energy_above_hull_meV_per_atom": 54, "magnetic_order": "ferromagnetic", "kind_of_order_is_decided_in_this_method": false}, "notes_on_the_results": {"notes": ["Where the asymmetry is near 1, Vzz's sign and axis say little.", "The remaining notes are on the crystal's structure and ground state.", "The crystal's relaxation moved far from the starting structure.", "The magnetic order is undecided, since the lowest states are too close to rank with confidence.", "Without a U, the gap in r²SCAN of a compound with moments on an open d shell can be several times too narrow."]}, "run_times": {"this_property": ["r²SCAN single point with electric field gradients (14 atoms, 192 k-points, spin-polarised): 18 s on 16 vCPUs (Intel Xeon)."]}}